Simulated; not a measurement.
{"formula": "Ba5Ta4O15", "space_group": "P-3m1", "property": "a calculation that gave no result", "of": "relaxed structure and ground state", "method": {"name": "LAK", "program": "VASP 6.6.1", "in_general": "The crystal is relaxed with density functional theory in VASP, a plane-wave PAW code, using LAK, a meta-GGA functional, with spin. DFT starts from a learned potential's guess (PET-MAD or PET-OMat) where that lies near the starting structure, and from the starting structure too where the guess goes far. A few collinear magnetic orders are tried wherever a moment survives, and the relaxation keeps the starting symmetry unless such an order lowers it. All this is at 0 K, for perfectly ordered crystals, without zero-point energy, spin–orbit coupling, a Hubbard U or long-range dispersion forces. VASP gives the energies, forces and stresses, and our own optimiser moves the atoms and the cell, with the stress corrected for the finite cutoff."}, "notes": ["Its times may leave out other runs that it had begun."], "structure": {"relaxed_in": null, "starting_structure": "a measured one from the Crystallography Open Database", "before_relaxation": {"space_group": "P-3m1", "cell": {"a": 5.789, "c": 11.82}, "sites": [["Ba", "1a", 0, 0, 0], ["Ba", "2d", "1/3", "2/3", 0.2128], ["Ba", "2d", "1/3", "2/3", 0.5696], ["Ta", "2c", 0, 0, 0.3141], ["Ta", "2d", "1/3", "2/3", 0.8971], ["O", "3e", 0.5, 0, 0], ["O", "6i", 0.1641, 0.8359, 0.3841], ["O", "6i", 0.1679, 0.8321, 0.8078]]}}, "notes_on_the_results": {"notes": ["The electrons did not reach self-consistency."]}, "run_times": {"this_calculation": ["VASP, LAK single point, with its SCF unconverged, 2 runs (24 atoms, 36 k-points, spin-polarised, light settings): 44 to 46 min each on 4 vCPUs (AMD EPYC).", "VASP, check of an input that wasn't run, unfinished: 2 s on 4 vCPUs (AMD EPYC).", "Together these used 6.0 vCPU-hours."]}}